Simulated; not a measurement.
{"formula": "Al2TiI6Br2", "space_group": "C2/m", "property": "refractive index and optical absorption", "method": {"name": "r²SCAN+U+rVV10 by independent particles, moved to HSE06's gap, without excitons, local fields, phonons or spin–orbit coupling", "program": "dft", "known_error": "We have no test on magnets, and in our tests on 54 other crystals with direct gaps over 1.2 eV, it missed the refractive index measured below the gap by 3% on average."}, "notes": ["In a magnet one shift for all transitions is crude, and those within an ion's own shell, which colour many such crystals, are missing. Local fields would lower the index and the absorption most for light polarised perpendicular to its chains. If p, d or f levels of I form a band edge, spin–orbit coupling mixes them, which can brighten a weak or forbidden transition, though not one that parity forbids, and can shrink the spread between polarisations.", "The onsets share the error of HSE06's gap. In our tests on 44 magnetic insulators of 3d metals, HSE06 missed the measured gap, mostly an edge of absorption, by 0.7 eV on average, and was usually too wide.", "The remaining notes are on the crystal's structure and ground state.", "In our tests on five chlorides and bromides, the gap in r²SCAN with a U was up to 1.5 eV too narrow.", "r²SCAN+U+rVV10 can choose the wrong magnetic order, or give one to a crystal that really has none."], "structure": {"cell": {"a": 13.123, "b": 9.782, "c": 6.52, "beta": 96.51}, "sites": [["Al", "4i", 0.1951, 0, 0.6324], ["Ti", "2a", 0, 0, 0], ["I", "4i", 0.3833, 0, 0.7463], ["I", "8j", 0.1026, 0.206, 0.7681], ["Br", "4i", 0.1774, 0, 0.2694]], "relaxed_in": "r²SCAN+U+rVV10 (U = 1.4 eV on Ti)", "starting_structure": "a calculated one from the Open Quantum Materials Database"}, "values": {"refractive_index_at_long_wavelengths": 1.97, "electronic_permittivity": 3.86, "refractive_index_at_589_nm": 2.03, "refractive_index_at_589_nm_by_polarisation": {"at 18° from c": 2.0, "along b": 2.01, "at 12° from a": 2.07}, "birefringence_at_long_wavelengths": 0.065, "birefringence_at_589_nm": 0.073, "abbe_number": 22, "onset_of_direct_absorption_at_1_per_μm_eV": 3.9, "onset_above_band_gap_eV": 0.9, "onset_of_direct_absorption_at_10_per_μm_eV": 4.64, "direct_absorption_at_589_nm_per_μm": 0, "efficiency_of_an_ideal_solar_cell_0.5_μm_thick_by_direct_absorption_percent": 0.4}, "ground_state": {"method": "r²SCAN+U+rVV10", "program": "dft", "energy_above_hull_meV_per_atom": 0, "magnetic_order": "antiferromagnetic"}, "notes_on_the_results": {"notes": ["Every transition is moved up by 0.61 eV, which makes the least direct gap 2.99 eV, as in HSE06. That is also its band gap.", "The transition across r²SCAN+U+rVV10's least direct gap is forbidden or nearly so: its Kane energy 2|p|²/m is under 0.01 eV. The first transition at that point whose mean Kane energy is 1 eV or more lies 1.39 eV higher.", "Direct absorption that is under 1 per μm, but can still matter in a thick piece, begins at the least direct gap of 2.99 eV.", "Some polarisation reaches 1 per μm at 3.71 eV, and at 4.01 eV all of them do, a spread of 0.30 eV. The first polarisation lies at 41° from c and the last along b, 90° apart.", "Up to 10 eV, the mean ε₂, smoothed by 0.1 eV, has a peak of 6.4 at 8.7 eV.", "Sunlight (AM1.5G) offers 1.9 mA/cm² above the band gap of 2.99 eV, of which a film 500 nm thick on a mirror, with no reflection at its front, absorbs 0.2. With only the radiative loss of a perfect absorber with that gap, a film's efficiency would be 0.4%."]}, "run_times": {"this_property": ["HSE06 single point with band energies (22 atoms, 16 k-points, bands at 5 k-points, spin-polarised): 2.1 min on 32 vCPUs (Intel Xeon).", "r²SCAN+U+rVV10 single point with independent-particle optics (22 atoms, 48 k-points, 284 bands, k·p interpolation between the k-points, spin-polarised): 4.5 min on 16 vCPUs (Intel Xeon).", "r²SCAN+U+rVV10 single point with independent-particle optics (22 atoms, 48 k-points, 1 k-point for the optics, 56 empty bands, spin-polarised): 2.4 min on 16 vCPUs (Intel Xeon).", "Together these used 3.0 vCPU-hours."]}}